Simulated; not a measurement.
{"formula": "SrTiO3", "space_group": "P2_1/m", "property": "surface energy and band edges", "of": {"face": "(0 0 1)", "termination": "O, with Sr at 0.37 Å beneath it as cut"}, "method": {"name": "r²SCAN on a slab, with HSE06 for the band edges that are marked so", "program": "dft", "known_error": "In our tests on ten faces, ionisation energies were on average 0.4 eV off in HSE06 and 0.8 in r²SCAN, and up to 1.1 and 1.7 too low (MgO), and seven faces' affinities 0.3 and 0.4 eV off on average, and up to 0.9 and 1.2; the surface energy is untested."}, "notes": ["The cut breaks 8.9 Sr–O (2.45 Å) bonds per nm², for the two new faces together.", "The slab is bare and stoichiometric. A learned potential (PET-OMat) chose its cut and starting positions, from which r²SCAN relaxed it, with its middle held. A reconstruction may have been missed.", "The remaining notes are on the crystal's structure and ground state.", "In a wide-gap oxide of Ti, V, Nb, Ta, Mo or W, the gap in r²SCAN is typically 0 to 15% below the measured edge of absorption, by our tests."], "caution": "The crystal's structure or ground state is in some doubt; see the notes after the results.", "values": {"surface_energy_J_per_m2": 0.54, "ionisation_energy_eV": 6.05, "electron_affinity_eV": 1.56, "ionisation_energy_hse06_eV": 6.83, "electron_affinity_hse06_eV": 1.04, "gap_at_face_eV": 4.49, "tensile_surface_stress_averaged_over_directions_N_per_m": 0.0, "outer_atoms_move_out_from_slab_middle_A": {"O": -0.1}}, "measured": ["Measured on SrTiO3 (Pm-3m): electron affinity 3.9 eV.", "Measured on SrTiO3 (perovskite, Pm-3m): electron affinity 4.1 eV.", "Measured on SrTiO3 (cubic perovskite, Pm-3m): ionisation energy 7.5 eV ((001) face, photoelectron spectroscopy)."], "structure": {"cell": {"a": 5.807, "b": 3.863, "c": 7.85, "beta": 111.88}, "sites": [["Sr", "2e", 0.0531, 0.25, 0.3073], ["Ti", "2e", 0.4811, 0.25, 0.8385], ["O", "2e", 0.1928, 0.25, 0.6422], ["O", "2e", 0.5648, 0.25, 0.1097], ["O", "2e", 0.7456, 0.25, 0.7814]], "relaxed_in": "r²SCAN", "starting_structure": "a calculated one from the Open Quantum Materials Database", "slab": {"atoms": 30, "thickness_A": 21.9, "surface_cell": {"a": 3.86, "b": 5.81, "gamma": 90.0}}}, "ground_state": {"method": "r²SCAN", "program": "dft", "energy_above_hull_meV_per_atom": 82, "magnetic_order": "none"}, "notes_on_the_results": {"notes": ["The remaining notes are on the crystal's structure and ground state.", "The crystal lies 82 meV per atom above another structure of this formula, one from the Materials Project in space group I4/mcm."]}, "run_times": {"this_property": ["The learned potential PET-OMat, first guess at the structure, which DFT may not use (10 atoms): 10 s on 4 vCPUs (AMD EPYC).", "The learned potential PET-OMat, screening and relaxations of candidate slabs, 3 runs (at most 128 atoms): from 73 s (1 face) to 5.7 min (13 faces) on 16 vCPUs (AMD EPYC), summing to 10 min.", "r²SCAN relaxation in a fixed cell, 5 runs (cell with vacuum): from 9 s (20 atoms, 15 k-points, 6 steps) to 34 s (60 atoms, 9 k-points, 7 steps) on 16 vCPUs (AMD EPYC), summing to 91 s.", "r²SCAN single point, 6 runs: from 7 s (10 atoms, 90 k-points) to 34 s (40 atoms, 4 k-points, cell with vacuum) on 4 vCPUs (AMD EPYC), summing to 99 s.", "r²SCAN single point, 4 runs (cell with vacuum): from 12 s (30 atoms, 18 k-points) to 21 s (60 atoms, 9 k-points) on 16 vCPUs (AMD EPYC), summing to 63 s.", "r²SCAN single point with band energies, 2 runs (cell with vacuum): 27 s (30 atoms, 24 k-points, bands at 33 k-points) and 44 s (60 atoms, 9 k-points, bands at 20 k-points) on 16 vCPUs (AMD EPYC).", "r²SCAN single point with band energies, 2 runs (10 atoms, bands at 1 k-point): 7 s (36 k-points) and 7 s (50 k-points) on 4 vCPUs (AMD EPYC).", "HSE06 single point with band energies (10 atoms, 36 k-points, bands at 5 k-points): 12 s on 16 vCPUs (AMD EPYC).", "HSE06 single point, 2 runs (cell with vacuum): 21 s (20 atoms, 12 k-points) and 35 s (40 atoms, 4 k-points) on 16 vCPUs (AMD EPYC).", "Together these used 4.2 vCPU-hours.", "These runs were for 3 cuts of its faces together."]}}